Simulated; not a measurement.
{"material": "amorphous B₅₅La₃₆Si₉ oxynitride with 23% N", "family": "silicate glasses and oxynitrides", "design": {"base": "B", "second": "Si", "second_percent": 9, "third": "La", "third_percent": 36, "fourth": null, "fourth_percent": 0, "nitrogen": 23}, "nominal_atomic_percent": {"B": 23.05, "La": 15.09, "N": 13.36, "O": 44.72, "Si": 3.77}, "method": "One cell of this glass, which learned potentials quenched from the melt and DFT then relaxed. One cell's values scatter about the glass's. Springs kept the hot anions from pairing. So fast a quench leaves more disorder than a real glass has, and the composition may really crystallise or unmix. VASP then calculated the cells in r²SCAN+rVV10 at one k-point, without spin. A cell counts as relaxed if no force is over 0.15 eV/Å. A learned potential proposes how the ions follow a strain or a field, and directions in which it slides are pinned. That can leave one cell's modulus a fifth too high. The moduli are Voigt's averages, an upper bound. Neighbours are counted within 1.32 times the cation's usual distance to its three nearest anions, and their means are over the cations. The mean bond length averages each kind of bond's median. The formation energy is from the elements' crystals and molecules, whose runs had their own cutoff and k-meshes, with no correction. The electrons' responses are plain r²SCAN's. The spectrum is of independent electrons on a finer mesh, with the empty bands raised by HSE06's shift. Tauc's line is fitted where α is 30,000 to 200,000 per cm, and no gap is given where it ends well below the cells' lowest transitions. The index is at 633 nm, from ε∞ in a finite field, with that spectrum's dispersion.", "check_against_measurements": {"summary": "Against measurements on dense films and bulk glasses of oxides and oxynitrides, this method's mean error, and its root-mean-square error in a change, were: density 1% low and 5% (45 cases); Young's modulus 18% low and 21% (29 cases); index 1% high and 3% (34 cases); dielectric constant κ 3% low and 37% (76 cases); Tauc gap 13% low and 23% (31 cases, and 1 with no value). Over amorphous materials of all sorts, they were 1% high and 2% for 50 bond lengths, and 1% high and 13% for 53 coordination numbers. No formation energy or thermal conductivity was compared.", "properties": {"density": {"bar": "met", "least_change_taken_as_resolved": "12%"}, "Young's modulus": {"bar": "missed, with an error in a change of 21% (23% among films), against a bar of 11% and 64% for predicting no change", "least_change_taken_as_resolved": "26%"}, "refractive index": {"bar": "missed, with an error in a change of 4.1% among films, against a bar of 3.5% and 19% for predicting no change", "least_change_taken_as_resolved": "7%"}, "dielectric constant κ": {"bar": "missed, with an error in a change of 37% (45% among films), against a bar of 15% and 90% for predicting no change", "least_change_taken_as_resolved": "57%"}, "Tauc gap": {"bar": "missed, with an error in a change of 23%, against a bar of 9% and 39% for predicting no change", "least_change_taken_as_resolved": "26%"}, "mean bond length": {"bar": "missed, with an error in a change of 2.7% among films, against a bar of 2% and 22% for predicting no change", "least_change_taken_as_resolved": "4%"}, "mean coordination number": {"bar": "missed, with an error in a change of 13% (15% among films), against a bar of 10% and 69% for predicting no change", "least_change_taken_as_resolved": "17%"}}}, "atoms_in_the_cell": {"B": 24, "La": 16, "N": 14, "O": 45, "Si": 3}, "density_g_per_cm3": 4.353, "youngs_modulus_gpa": 53.897, "mean_coordination": 4.698, "mean_bond_length_angstrom": 2.094, "formation_energy_ev_per_atom": -2.633, "static_dielectric_constant": 13.522, "refractive_index": 1.893, "tauc_gap_ev": 4.709, "bulk_modulus_gpa": 47.426, "shear_modulus_gpa": 20.562, "electronic_dielectric_constant": 3.49, "hse06_gap_between_levels_at_gamma_ev": 4.342, "failures": [], "structure_from_the_learned_potential": {"cubic_cell_side_angstrom": 11.011, "positions_angstrom": {"B": [[0.324, 9.816, 0.363], [7.874, 3.709, 6.983], [1.781, 9.666, 4.548], [7.769, 3.828, 1.672], [0.652, 6.254, 10.245], [5.032, 3.419, 7.344], [0.666, 3.021, 0.158], [10.762, 1.158, 4.556], [6.909, 8.555, 1.885], [1.83, 2.366, 5.558], [2.982, 5.553, 3.688], [4.212, 6.295, 0.654], [8.151, 5.247, 5.91], [6.992, 8.643, 5.38], [4.16, 0.925, 0.631], [10.079, 4.536, 6.102], [4.455, 8.542, 1.878], [5.809, 2.518, 5.131], [1.512, 5.117, 1.418], [2.741, 4.55, 5.845], [9.746, 6.147, 4.385], [6.668, 4.984, 8.456], [3.184, 1.488, 7.448], [6.68, 2.071, 2.746]], "La": [[1.336, 6.865, 6.892], [1.559, 7.954, 2.257], [3.506, 8.938, 9.888], [8.273, 0.743, 6.545], [0.406, 0.442, 8.555], [6.52, 5.926, 3.524], [10.677, 3.67, 2.808], [9.655, 3.672, 9.294], [8.979, 0.287, 1.469], [5.072, 10.544, 3.949], [10.055, 9.03, 4.655], [3.142, 4.174, 9.468], [3.852, 3.38, 2.047], [5.935, 1.599, 9.561], [9.185, 7.132, 0.883], [8.749, 7.234, 8.125]], "N": [[1.948, 5.43, 2.762], [3.995, 7.596, 0.912], [1.54, 3.669, 1.114], [6.985, 2.748, 1.493], [4.306, 5.03, 0.371], [7.39, 5.092, 7.109], [8.557, 4.819, 2.032], [2.77, 10.457, 5.216], [8.811, 3.832, 5.836], [5.438, 4.263, 8.436], [0.77, 6.087, 0.665], [8.478, 6.306, 5.056], [6.783, 10.509, 8.303], [4.239, 2.296, 7.757]], "O": [[5.995, 2.888, 3.754], [1.555, 9.307, 0.084], [2.736, 5.707, 5.082], [5.695, 9.219, 1.837], [4.105, 0.93, 1.996], [7.595, 2.698, 7.808], [10.862, 10.973, 10.837], [7.786, 9.741, 5.181], [0.979, 2.832, 9.839], [10.348, 6.358, 9.747], [7.53, 5.325, 9.452], [9.386, 10.268, 8.242], [4.048, 2.182, 10.979], [8.028, 0.445, 10.362], [10.563, 4.863, 7.299], [2.696, 3.349, 5.117], [6.187, 8.135, 4.426], [10.641, 5.149, 4.926], [2.577, 4.691, 7.149], [6.921, 7.197, 1.679], [0.796, 2.119, 4.696], [4.519, 10.916, 10.802], [8.079, 9.185, 2.092], [6.057, 1.275, 5.53], [10.362, 2.762, 0.546], [10.543, 9.117, 1.266], [8.307, 8.711, 10.014], [1.953, 1.808, 6.791], [10.043, 1.949, 7.976], [10.184, 6.917, 3.364], [10.018, 1.4, 3.432], [1.474, 8.331, 4.907], [3.078, 0.162, 7.92], [1.728, 6.332, 9.388], [3.652, 8.932, 2.878], [10.324, 7.918, 6.656], [6.979, 0.793, 2.952], [5.355, 8.201, 8.809], [4.842, 9.705, 6.612], [4.304, 5.407, 3.389], [5.438, 3.556, 5.971], [6.909, 8.196, 6.73], [10.437, 0.296, 5.544], [2.513, 8.79, 7.608], [0.963, 10.073, 3.513]], "Si": [[3.22, 9.956, 6.728], [8.145, 10.185, 9.325], [5.954, 9.166, 7.706]]}}, "structure_relaxed_by_dft": {"cubic_cell_side_angstrom": 10.992, "positions_angstrom": {"B": [[0.309, 9.794, 0.366], [7.834, 3.699, 6.962], [1.792, 9.678, 4.526], [7.752, 3.844, 1.643], [0.671, 6.278, 10.227], [5.013, 3.423, 7.345], [0.692, 2.984, 0.126], [10.733, 1.179, 4.509], [6.917, 8.56, 1.921], [1.82, 2.354, 5.553], [2.973, 5.525, 3.691], [4.278, 6.285, 0.68], [8.118, 5.259, 5.9], [6.982, 8.618, 5.367], [4.132, 0.899, 0.656], [10.051, 4.502, 6.09], [4.459, 8.563, 1.88], [5.795, 2.538, 5.121], [1.537, 5.099, 1.39], [2.744, 4.516, 5.846], [9.734, 6.131, 4.368], [6.653, 4.971, 8.443], [3.172, 1.494, 7.439], [6.659, 2.082, 2.722]], "La": [[1.343, 6.851, 6.853], [1.565, 7.943, 2.258], [3.495, 8.873, 9.871], [8.281, 0.732, 6.575], [0.424, 0.458, 8.614], [6.498, 5.912, 3.519], [10.662, 3.711, 2.771], [9.631, 3.677, 9.276], [8.954, 0.304, 1.475], [5.089, 10.533, 3.971], [10.035, 9.019, 4.611], [3.136, 4.182, 9.487], [3.841, 3.373, 2.056], [5.909, 1.593, 9.557], [9.167, 7.12, 0.877], [8.763, 7.236, 8.105]], "N": [[1.956, 5.376, 2.75], [4.001, 7.578, 0.954], [1.563, 3.662, 1.059], [6.963, 2.761, 1.472], [4.368, 5.018, 0.387], [7.339, 5.089, 7.075], [8.55, 4.83, 2.015], [2.762, 10.463, 5.213], [8.781, 3.817, 5.83], [5.428, 4.244, 8.456], [0.767, 6.071, 0.658], [8.468, 6.304, 5.031], [6.753, 10.459, 8.316], [4.226, 2.301, 7.748]], "O": [[5.963, 2.904, 3.733], [1.521, 9.285, 0.004], [2.718, 5.674, 5.081], [5.706, 9.23, 1.854], [4.107, 0.932, 2.026], [7.559, 2.69, 7.806], [10.823, 10.974, 10.87], [7.771, 9.726, 5.179], [1.026, 2.722, 9.804], [10.346, 6.4, 9.719], [7.576, 5.265, 9.419], [9.377, 10.237, 8.273], [4.04, 2.158, 10.971], [7.988, 0.451, 10.358], [10.512, 4.88, 7.291], [2.719, 3.311, 5.108], [6.167, 8.121, 4.411], [10.623, 5.125, 4.914], [2.568, 4.659, 7.152], [6.919, 7.202, 1.698], [0.783, 2.133, 4.685], [4.439, 10.854, 10.808], [8.095, 9.178, 2.149], [6.066, 1.294, 5.519], [10.348, 2.783, 0.504], [10.547, 9.084, 1.292], [8.274, 8.683, 10.035], [1.927, 1.813, 6.8], [10.013, 1.934, 7.971], [10.188, 6.894, 3.337], [10.009, 1.441, 3.372], [1.497, 8.319, 4.854], [3.078, 0.162, 7.913], [1.751, 6.34, 9.367], [3.624, 9.0, 2.839], [10.316, 7.909, 6.617], [6.959, 0.803, 2.935], [5.314, 8.127, 8.764], [4.834, 9.68, 6.594], [4.303, 5.392, 3.4], [5.411, 3.567, 5.964], [6.901, 8.162, 6.716], [10.379, 0.304, 5.48], [2.489, 8.778, 7.589], [0.952, 10.079, 3.497]], "Si": [[3.211, 9.946, 6.719], [8.112, 10.154, 9.336], [5.936, 9.122, 7.691]]}}, "run_times": ["melt and quench on the learned potential PET-MAD-S 1.6 (with VASP's single points, to correct its pressure), 6 runs (98 to 102 atoms): 3,812 to 7,224 s each on 4 vCPUs (AMD EPYC, Intel Xeon).", "r²SCAN+rVV10 relaxation in VASP, 6 runs (98 to 102 atoms): 283 to 972 s each on 16 vCPUs (AMD EPYC, Intel Xeon).", "r²SCAN response to a field in VASP, 4 runs (98 to 102 atoms): 853 to 4,982 s each on 16 vCPUs (AMD EPYC, Intel Xeon).", "r²SCAN+rVV10 force constants in VASP, 4 runs (98 to 102 atoms): 808 to 1,060 s each on 16 vCPUs (AMD EPYC).", "r²SCAN+rVV10 elastic constants in VASP, 6 runs (98 to 102 atoms): 1,021 to 2,117 s each on 16 vCPUs (AMD EPYC, Intel Xeon).", "HSE06 levels in VASP, 4 runs (98 to 102 atoms): 138 to 253 s each on 16 vCPUs (AMD EPYC, Intel Xeon).", "r²SCAN optical spectrum in VASP, 4 runs (98 to 102 atoms): 511 to 1,601 s each on 16 vCPUs (AMD EPYC, Intel Xeon)."]}